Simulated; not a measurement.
{"formula": "Hf7ZrO16", "space_group": "I-4m2", "property": "Bader charges", "method": {"name": "r²SCAN, with Bader's analysis of the density", "program": "our DFT code", "known_error": "In our tests on over 100 crystals, our DFT code's and VASP's mean charges of an element differed by 0.01 e in the median, and by about 0.3 e at most, in perchlorates, where our DFT code's match a calculation with all the electrons."}, "notes": ["A Bader charge is not an oxidation state: in a salt it's usually smaller, and in an alloy it also counts how the atoms share the space.", "Our own script averages the atoms' charges, and gives any maximum of the density on a bond between two like atoms of a non-metal or metalloid to those atoms.", "The values leave out spin–orbit coupling.", "The remaining notes are on the crystal's structure and ground state.", "The gap in r²SCAN is typically 20 to 30% too narrow, by our tests."], "structure": {"cell": {"a": 7.16, "c": 10.412}, "sites": [["Hf", "2a", 0, 0, 0], ["Hf", "4f", 0, 0.5, 0.0005], ["Hf", "8h", 0.2501, 0.7501, 0.25], ["Zr", "2b", 0, 0, 0.5], ["O", "8i", 0.2484, 0, 0.152], ["O", "8i", 0.2504, 0, 0.9021], ["O", "8i", 0.2503, 0, 0.6521], ["O", "8i", 0.2515, 0, 0.4013]], "relaxed_in": "r²SCAN", "starting_structure": "an ordered model of a disordered alloy, made by putting other elements into a structure from the Materials Project or the Crystallography Open Database and relaxing it with the learned potential PET-OMat"}, "values": {"mean_charges_e": {"Hf": 2.74, "Zr": 2.7, "O": -1.37}, "mean_basin_volumes_Å3": {"Hf": 9.7, "Zr": 9.8, "O": 11.8}}, "ground_state": {"method": "r²SCAN", "program": "our DFT code", "energy_above_hull_meV_per_atom": 45, "magnetic_order": "none"}, "run_times": {"this_property": ["Our DFT code, r²SCAN single point with Bader charges (24 atoms, 144 k-points): 37 s on 4 vCPUs (Intel Xeon)."]}}